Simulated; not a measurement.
{"formula": "CuInO2", "space_group": "R-3m", "property": "Seebeck coefficient against doping and temperature", "of": {"carriers": "holes"}, "method": {"name": "Boltzmann equation at a constant relaxation time, on HSE06's bands with spin–orbit coupling, as our own script fitted them to its levels and r²SCAN's", "program": "The DFT code and BoltzTraP2 26.3.1", "known_error": "In our tests on 16 doped crystals with gaps under 1 eV in r²SCAN, it missed 66 measured coefficients by 20 μV/K in the median, and nine in ten by under 70."}, "notes": ["BoltzTraP2 interpolated the bands from 370 k-points that symmetry leaves distinct, and misses further points near the edges by about 1 meV.", "Each mass is that of one parabolic band with as many holes and the same conductivity or Seebeck coefficient.", "The values without an axis are for grains of all orientations side by side.", "While one sign of carrier conducts, the coefficient depends on how the relaxation time changes with energy, and not on its length. The second set of values has scattering in proportion to the density of states, which in doped crystals missed measurements by more, nearly always falling short, and sometimes had the wrong sign.", "Doping only moves the Fermi level in the static crystal's bands, which is crude at 10²¹ per cm³. Phonon drag and polarons are left out, and whether the crystal can be so doped or so heated isn't calculated.", "The remaining notes are on the crystal's structure and ground state.", "r²SCAN binds monovalent Cu in oxides too weakly against divalent Cu and the metal, by about 0.1 eV for each Cu atom in our test against measurement. So it makes Cu₂O unstable against CuO and Cu, though the real one is stable.", "r²SCAN puts Cu's and Ag's filled d levels too high, so such a compound's gap is typically 0.8 to 1.5 eV too narrow, and can close."], "caution": "Some of these results are doubtful; see the notes after them.", "values": {"net_doping_per_cm3": [1e+18, 1e+19, 1e+20, 1e+21], "seebeck_coefficient_microvolt_per_K": {"300 K": [757, 559, 361, 170], "600 K": [822, 624, 426, 228], "900 K": [856, 658, 459, 261]}, "seebeck_coefficient_with_scattering_by_density_of_states_microvolt_per_K": {"300 K": [737, 539, 342, 153], "600 K": [813, 616, 418, 224], "900 K": [864, 683, 486, 293]}, "seebeck_coefficient_by_axis_microvolt_per_K": {"a": {"300 K": [758, 560, 362, 172], "600 K": [824, 626, 427, 229], "900 K": [858, 660, 462, 263]}, "c": {"300 K": [747, 549, 351, 157], "600 K": [798, 599, 401, 200], "900 K": [815, 618, 420, 218]}}, "conductivity_over_relaxation_time_1e18_per_ohm_m_s": {"300 K": [0.012, 0.12, 1.2, 13], "600 K": [0.013, 0.13, 1.3, 13], "900 K": [0.013, 0.13, 1.3, 13]}, "conductivity_over_relaxation_time_by_axis_1e18_per_ohm_m_s": {"a": {"300 K": [0.017, 0.17, 1.7, 17], "600 K": [0.018, 0.18, 1.8, 18], "900 K": [0.018, 0.18, 1.8, 18]}, "c": {"300 K": [0.0028, 0.028, 0.28, 2.8], "600 K": [0.0025, 0.025, 0.25, 2.5], "900 K": [0.0022, 0.022, 0.22, 2.1]}}, "undoped_seebeck_coefficient_microvolt_per_K": {"900 K": -577}, "undoped_seebeck_coefficient_with_scattering_by_density_of_states_microvolt_per_K": {"900 K": -911}, "undoped_seebeck_coefficient_by_axis_microvolt_per_K": {"a": {"900 K": -476}, "c": {"900 K": -878}}, "undoped_conductivity_over_relaxation_time_1e18_per_ohm_m_s": {"900 K": 0.00046}, "undoped_conductivity_over_relaxation_time_by_axis_1e18_per_ohm_m_s": {"a": {"900 K": 0.00052}, "c": {"900 K": 0.00035}}, "undoped_carriers_of_each_sign_per_cm3": {"900 K": 6600000000000000.0}, "fermi_level_below_the_valence_band_top_eV": {"300 K": [-0.17, -0.11, -0.05, 0.03], "600 K": [-0.38, -0.26, -0.14, -0.01], "900 K": [-0.61, -0.43, -0.25, -0.06]}, "conductivity_mass_in_electron_masses": {"300 K": [2.3, 2.3, 2.3, 2.3], "600 K": [2.2, 2.2, 2.2, 2.2], "900 K": [2.2, 2.2, 2.2, 2.3]}, "seebeck_mass_in_electron_masses": {"300 K": [7.7, 7.7, 7.7, 7.4], "600 K": [6.4, 6.4, 6.4, 6.1], "900 K": [5.5, 5.5, 5.5, 5.3]}, "highest_power_factor_over_relaxation_time_1e10_W_per_m_K2_s": {"300 K": 36, "600 K": 66, "900 K": 85}, "doping_at_that_power_factor_per_cm3": {"300 K": 1e+21, "600 K": 1e+21, "900 K": 1e+21}, "seebeck_coefficient_at_that_power_factor_microvolt_per_K": {"300 K": 170, "600 K": 228, "900 K": 261}, "gap_of_these_bands_eV": 1.68}, "structure": {"cell": {"a": 3.307, "c": 17.317}, "sites": [["Cu", "3a", 0, 0, 0], ["In", "3b", 0, 0, 0.5], ["O", "6c", 0, 0, 0.1056]], "relaxed_in": "r²SCAN", "starting_structure": "a measured one from the Crystallography Open Database"}, "ground_state": {"method": "r²SCAN", "program": "dft", "energy_above_hull_meV_per_atom": 21, "magnetic_order": "none"}, "notes_on_the_results": {"notes": ["The bands are r²SCAN's, corrected by a fit to HSE06's own levels at 68 k-points. Near the edges the fit misses a point that is left out of it by about 7 meV, on average.", "The bands have a gap of 1.68 eV, against a gap of 0.67 eV in r²SCAN with spin–orbit coupling.", "Within 0.3 eV of their top, the valence bands have maxima at a point near k = (0.29, 0.36, 1) (2 valleys). Here k is in the reciprocal axes of the conventional cell. Valleys with a barrier of under 15 meV between them count as one.", "At 900 K and light doping, the undoped crystal's own electrons and holes shrink the second set's values, which then hang on the gap.", "The undoped values hang on the gap, and the coefficient above all on the assumption that electrons and holes have the same relaxation time. At 900 K they hold only for a perfect crystal, since a real one's defects can outnumber so few carriers. At 900 K the coefficient can be tens of μV/K off, since the sums count no state over 18 kT from the Fermi level. At 300 and 600 K the gap is too wide for the sums to give them.", "The highest power factor is sought among the dopings of 10¹⁷ to 10²¹ per cm³ that give the coefficient the carriers' own sign, and leave the Fermi level within 0.5 eV of the gap. At 300, 600 and 900 K it is still rising at one of those limits."]}, "run_times": {"this_property": ["r²SCAN+SOC single point with band energies, 5 runs (4 atoms, 432 k-points): from 13 s (bands at 8 k-points) to 25 s (bands at 98 k-points) on 4 vCPUs (AMD EPYC), summing to 97 s.", "r²SCAN+SOC single point with band energies (4 atoms, 432 k-points, bands at 249 k-points): 17 s on 16 vCPUs (AMD EPYC).", "Gaussian-process model of a hybrid's correction to the bands, 3 runs: 1 s each on 4 vCPUs (Intel Xeon), summing to 3 s.", "HSE06+SOC single point with band energies, 2 runs (4 atoms, 196 k-points, light settings): 3.9 min (bands at 18 k-points) and 4.8 min (bands at 22 k-points) on 16 vCPUs (AMD EPYC).", "BoltzTraP2, band interpolation and Boltzmann transport (4 atoms, 3 bands, 370 irreducible k-points): 8 s on 4 vCPUs (Intel Xeon).", "BoltzTraP2, band interpolation and search for valleys (4 atoms, 3 bands, 370 irreducible k-points): 6 s on 4 vCPUs (Intel Xeon).", "Together these used 2.5 vCPU-hours."]}}